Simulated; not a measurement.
{"formula": "HfZn2", "space_group": "Fd-3m", "property": "surface energy and work function", "of": {"face": "(1 0 0)", "termination": "half a plane of Hf, with 2 Zn at 0.91 Å beneath it as cut"}, "method": {"name": "r²SCAN on a slab", "program": "dft", "known_error": "In our r²SCAN tests on four faces of Fe and Ni, work functions were 0.25 to 1.0 eV too low, and Fe's mean surface energy matched measurement; other magnets' are untested."}, "notes": ["The slab was started in the crystal's magnetic order, and no other was tried at the face.", "The surface stress is rough: in our test on one face of a metal, it went from 0.8 to 1.9 N/m with the mesh and the thickness.", "The moments are sizes, for each element's outermost atoms, however deep those lie. Each is within a sphere whose radius is about 0.4 of its atom's shortest bond, so a change in that bond at the face changes the value by that alone.", "The cut leaves half of one plane on each side, and a face that ends in a whole plane can have very different values.", "The cut breaks 37.7 Hf–Zn (3.02 Å), 15.1 Zn–Zn (2.58 Å) and 7.5 Hf–Hf (3.16 Å) bonds per nm², for the two new faces together.", "The slab is bare and stoichiometric. A learned potential (PET-OMat) chose its cut and starting positions, from which r²SCAN relaxed it. A reconstruction may have been missed, and no other thickness was tried.", "The values leave out spin–orbit coupling.", "The remaining notes are on the crystal's structure and ground state.", "r²SCAN can give a metal moments that are too large, or that the real one lacks, and can choose the wrong order."], "structure": {"origin_choice": 2, "cell": {"a": 7.287}, "sites": [["Hf", "8a", 0.125, 0.125, 0.125], ["Zn", "16d", 0.5, 0.5, 0.5]], "relaxed_in": "r²SCAN", "starting_structure": "a measured one from the Crystallography Open Database", "slab": {"atoms": 36, "thickness_A": 10.9, "surface_cell": {"a": 7.29, "b": 7.29, "gamma": 90.0}}}, "values": {"surface_energy_J_per_m2": 1.88, "work_function_eV": 3.79, "tensile_surface_stress_averaged_over_directions_N_per_m": 1.5, "outer_atoms_move_out_from_slab_middle_A": {"Hf": -0.27}, "moment_within_spheres_of_topmost_atoms_μB": {"Hf": 0.51}, "their_moment_within_spheres_in_the_crystal_μB": {"Hf": 0.61}}, "ground_state": {"method": "r²SCAN", "program": "dft", "energy_above_hull_meV_per_atom": 0, "magnetic_order": "ferromagnetic"}, "notes_on_the_results": {"notes": ["Another cut of this face gives 1.92 J/m², as the mean of its two sides."]}, "run_times": {"this_property": ["The learned potential PET-OMat, first guess at the structure, which DFT may not use (6 atoms): 11 s on 4 vCPUs (AMD EPYC).", "The learned potential PET-OMat, screening and relaxations of candidate slabs, 3 runs (at most 96 atoms): from 32 s (1 face) to 1.9 min (7 faces) on 16 vCPUs (AMD EPYC), summing to 3.0 min.", "r²SCAN relaxation in a fixed cell, 5 runs (spin-polarised, cell with vacuum): from 35 s (18 atoms, 49 k-points, 4 steps) to 2.6 min (48 atoms, 20 k-points, 4 steps) on 16 vCPUs (AMD EPYC), summing to 6.8 min.", "r²SCAN single point, 8 runs (spin-polarised): from 48 s (12 atoms, 1,152 k-points) to 4.1 min (48 atoms, 48 k-points, cell with vacuum) on 16 vCPUs (AMD EPYC), summing to 14 min.", "r²SCAN single point, 2 runs (6 atoms, spin-polarised): 2.4 min (1,936 k-points) and 2.8 min (2,178 k-points) on 4 vCPUs (AMD EPYC).", "Together these used 6.8 vCPU-hours.", "These runs were for 5 cuts of its faces together."]}}